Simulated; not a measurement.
{"formula": "Cs2ScU3O12", "space_group": "R-3m", "property": "relaxed structure and formation energy", "method": {"name": "r²SCAN", "program": "dft", "known_error": "On compounds of Pa to Cm in our tests, with or without rVV10, it missed over 50 measured formation enthalpies by 0.07 to 0.08 eV per atom and 147 volumes by 2.2% on average. Its competing phases and elements may have used any of our builds. Put on one zero, their energies agreed within 0.13 meV per atom in nine of ten, but about one magnetic run in fifty ended in another state."}, "notes": ["A learned potential took the relaxation's first steps, and DFT finished it. No distortion of lower symmetry was looked for, except any that an order of spins or orbitals brings, so the crystal may be unstable against one.", "The values with spin–orbit coupling rest on a further run, with no atom moved. All the others leave it out. With Pa to Cm we haven't tested the coupling's effect on the formation energy against measurement, and it can differ much between functionals and between programs.", "The hull is built from a list of measured and predicted phases of these elements, in the same method. Most of those were relaxed by a learned potential and then loosely by DFT, which in a few left the potential's cell as it was.", "In our tests the cohesive energies of 22 transition metals missed by 0.4 eV per atom on average, and a compound carries its elements' errors in proportion.", "In our tests the cohesive energies of Th to Cm missed by up to 1 eV per atom.", "The states at the Fermi level are averaged over about 0.1 eV.", "A label such as O1 counts that element's sites, in the structure's order.", "The formation energy is relative to bcc Cs, hcp Sc (ferromagnetic in r²SCAN, unlike the real metal; the moments lower that metal by about 40 meV per Sc atom), α-U and O₂ molecules.", "Our list of phases has no other structure of this formula, so none was compared.", "Uranium has no stable isotope, so this crystal is radioactive."], "caution": "Some of these results are doubtful; see the notes after them.", "structure": {"cell": {"a": 7.982, "c": 18.169}, "sites": [["Cs", "6c", 0, 0, 0.3746], ["Sc", "3a", 0, 0, 0], ["U", "9d", 0.5, 0, 0.5], ["O", "18h", 0.1257, 0.8743, 0.9358], ["O", "18h", 0.1267, 0.8733, 0.1903]], "relaxed_in": "r²SCAN", "before_relaxation": {"source": "a calculated one from the Alexandria database", "space_group": "R-3m", "cell": {"a": 8.022, "c": 18.428}, "sites": [["Cs", "6c", 0, 0, 0.3751], ["Sc", "3a", 0, 0, 0], ["U", "9d", 0.5, 0, 0.5], ["O", "18h", 0.1261, 0.8739, 0.9358], ["O", "18h", 0.1269, 0.8731, 0.1894]]}}, "values": {"formation_energy_eV_per_atom": -3.081, "energy_above_hull_meV_per_atom": 51, "cohesive_energy_eV_per_atom": 6.19, "band_gap_eV": 0.0, "states_at_fermi_level_per_eV_per_atom": 0.42, "unenhanced_sommerfeld_coefficient_mJ_per_K2_per_mol_of_atoms": 1.0, "density_g_per_cm3": 6.05, "volume_Å3_per_atom": 18.57, "magnetic_order": "none", "formation_energy_with_spin_orbit_eV_per_atom": -3.14, "band_gap_with_spin_orbit_eV": 0.0, "states_at_fermi_level_with_spin_orbit_per_eV_per_atom": 0.35, "dimensions_of_bonding": 3, "is_polar": false, "nearest_neighbours_Å": {"U–O": 1.95, "Sc–O": 2.09, "Cs–O": 3.4}, "neighbours": {"Cs": "18 O at 3.40 to 4.05 Å", "Sc": "6 O at 2.09 Å [ScO₆ octahedron]", "U": "6 O (2 at 1.95 and 4 at 2.13 Å) [UO₆ octahedron]", "O1": "1 U at 1.95 Å, 1 Sc at 2.09 Å and 1 Cs at 3.45 Å", "O2": "2 U at 2.13 Å (139° apart) and 3 Cs (1 at 3.40, 1 at 3.78 and 1 at 3.94 Å)"}, "shortest_distances_of_other_pairs_Å": {"Sc–U": 3.81, "U–U": 3.99}, "lowest_mixture_of_other_formulas": [{"formula": "Cs4U5O17", "space_group": "Pbcn", "share_of_atoms": 0.722, "formation_energy_eV_per_atom": -3.082}, {"formula": "Sc2UO6", "space_group": "P4_2/mnm", "share_of_atoms": 0.25, "formation_energy_eV_per_atom": -3.62, "structure_is_from": "Alexandria"}, {"formula": "O2", "space_group": "C2/m", "share_of_atoms": 0.028, "formation_energy_eV_per_atom": -0.028, "structure_is_from": "the Materials Project"}], "energy_above_that_mixture_meV_per_atom": 51}, "notes_on_the_results": {"notes": ["Through its 6 O, Sc shares corners with 6 U. Through its 6 O, U shares corners with 2 Sc and 4 U (U–O–U 139°). That count leaves out Cs.", "No lower state came from starting with parallel spins.", "Its Fermi level lies about 0.2 eV below a gap of about 2.0 eV, with 1 hole between them for every 18 atoms.", "By the formula's charges, its anions' p bands have holes, which r²SCAN tends to spread too far. A real crystal would probably trap those, on single anions or between two, and so have a gap."]}, "run_times": {"relaxation_and_ground_state": ["The learned potential PET-OMat, first guess at the structure, which DFT may not use (18 atoms): 12 s on 4 vCPUs (Intel Xeon).", "r²SCAN single point, 2 runs (18 atoms): 16 s (108 k-points, light settings) and 97 s (3×3×3 k-mesh, spin-polarised) on 4 vCPUs (Intel Xeon).", "r²SCAN single point, 3 runs (18 atoms): from 10 s (108 k-points, spin-polarised, light settings) to 17 s (7×7×7 k-mesh) on 16 vCPUs (Intel Xeon), summing to 43 s.", "r²SCAN relaxation (18 atoms, 5×5×5 k-mesh, 6 steps): 60 s on 16 vCPUs (Intel Xeon).", "r²SCAN single point with band energies (18 atoms, 5×5×5 k-mesh, bands at 91 k-points): 15 s on 16 vCPUs (Intel Xeon).", "r²SCAN single point with density of states (18 atoms, 4×4×4 k-mesh, 8×8×8 k-mesh for the density of states): 16 s on 16 vCPUs (Intel Xeon).", "r²SCAN+SOC single point with density of states (18 atoms, 4×4×4 k-mesh, 8×8×8 k-mesh for the density of states): 45 s on 16 vCPUs (Intel Xeon).", "Together these used 56 vCPU-minutes."]}}